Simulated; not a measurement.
{"formula": "CsAgO", "space_group": "I4/mmm", "property": "point defect", "of": {"defect": "O vacancy"}, "method": {"name": "HSE06 supercell at one k-point, with the atoms held where r²SCAN+rVV10 left them after a search in PBEsol, and corrected for its size", "program": "VASP 6.6.1, with our DFT code for the band gap and the permittivities, and pydefect 0.10.1 for the correction", "known_error": "Seven anion vacancies' levels were 0.5 eV from measured ones on average."}, "notes": ["Charges from +2 to 0 were calculated, in a supercell of 48 atoms whose images lie 11.8 Å apart. There, at one mean-value k-point, away from Γ, VASP relaxed five defect structures with PBEsol, and then, with r²SCAN+rVV10, the best at each charge that the defect held. A relaxation stops, often at its first step in the second functional, once it is predicted to gain under 4 meV more in the first or 8 meV in the second, and that gain is counted. One that runs out of steps may have up to 50 meV left. The size correction (after Kumagai and Oba) uses a static permittivity of 6.4 to 7.0 by axis.", "The remaining notes are on the crystal's structure and ground state.", "A measured crystal that otherwise matches it is reported with a distortion to a lower symmetry, which the calculated one lacks.", "r²SCAN+rVV10 puts Cu's and Ag's filled d levels too high, so such a compound's gap is typically 0.8 to 1.5 eV too narrow, and can close."], "caution": "Some of these results are doubtful; see the notes after them.", "values": {"host_band_gap_eV": 2.75, "stable_charges": [1, 0], "further_charges_may_be_stable": true, "transition_levels": [{"charges": "+1/0", "above_valence_band_eV": 0.74, "below_conduction_band_eV": 2.0}]}, "structure": {"cell": {"a": 10.131, "c": 6.129}, "sites": [["Cs", "8i", 0.3036, 0, 0], ["Ag", "8h", 0.3572, 0.3572, 0], ["O", "8j", 0.2144, 0.5, 0]], "relaxed_in": "r²SCAN+rVV10", "starting_structure": "a measured one from the Crystallography Open Database"}, "ground_state": {"method": "r²SCAN+rVV10", "program": "our DFT code", "energy_above_hull_meV_per_atom": 0, "magnetic_order": "none"}, "notes_on_the_results": {"notes": ["VASP then ran HSE06 on two of the defect's structures and on the perfect cell, with the atoms held. Those are the states that were stable in r²SCAN or might become so, and the hybrid hasn't tested any other charge. The valence-band top is the perfect cell's highest level, moved by r²SCAN's step from its k-point to the true top, and the gap of 2.7 eV is HSE06's by our DFT code.", "As the Fermi level rises through the gap, the defect's charge goes from +1 to 0. (+1/0) lies 0.74 eV above the valence-band top and 2.00 eV below the conduction-band bottom. No negative state was found to be stable in the gap.", "Counting from the valence-band top, the study from r²SCAN+rVV10's energies, in the same gap, has (+1/0) at 0.69 eV.", "At a charge of +1, with one unpaired electron and 84% of the atoms' spin on two O and two Ag, its 2 nearest Ag (at first 2.05 Å away) move about 0.05 Å inwards. At a charge of 0, its 2 nearest Ag (at first 2.05 Å away) move about 0.05 Å inwards.", "No run was made at a negative charge, since the search stops where PBEsol shows no level of the defect's own for more electrons, so such a state isn't ruled out.", "HSE06 often makes so wide a gap too narrow, by a few tenths of an eV or, in the widest, by over 2 eV, so levels may lie further from one edge or both than is given, and one just inside the true gap may be missed.", "The remaining notes are on the crystal's structure and ground state.", "The crystal's relaxation began in space group I4/m with 12 atoms in the primitive cell, and ended within 0.03 Å of the higher symmetry of space group I4/mmm.", "Learned potentials relaxed some other structures of this formula and put them higher, and DFT didn't calculate them, so one may still be lower."]}, "run_times": {"this_property": ["Our DFT code, r²SCAN single point, 2 runs (12 atoms): 8 s (32 k-points) and 17 s (160 k-points) on 4 vCPUs (AMD EPYC).", "Our DFT code, r²SCAN single point with band energies, 2 runs (12 atoms, 32 k-points): 7 s (bands at 3 k-points) and 16 s (bands at 34 k-points) on 4 vCPUs (AMD EPYC).", "Our DFT code, HSE06 single point (12 atoms, 45 k-points): 41 s on 16 vCPUs (AMD EPYC).", "Our DFT code, r²SCAN single point with band energies (12 atoms, 81 k-points, bands at 4 k-points): 13 s on 4 vCPUs (AMD EPYC).", "Our DFT code, r²SCAN DFPT Γ-point phonons, permittivity and Born charges with their ground state (12 atoms, 45 k-points, further k-points of its own for the field's response): 34 s on 16 vCPUs (AMD EPYC).", "pydefect, finite-size charge corrections, 5 runs: 2 to 3 s each on 4 vCPUs, summing to 11 s.", "Its runs, timed or not, include those on the perfect crystal, and the semilocal search for the defect's structures."]}}